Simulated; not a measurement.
{"series": "A free film of polar orthorhombic (Pca2₁) HfO2 with (001) faces, in a 1×2 cell, at its crystal's own lattice, with 1 × (O²⁻ added on the polarisation's positive face and O²⁻ taken off on its negative one) in the cell", "what_changes": "the thickness", "about": "These values are gathered from the members' own records, and the series may have further members that aren't given here. A pair of members is compared in the methods that have both. The methods disagree on it if two put it in opposite orders, each by more than any stated margin, and it's otherwise too close to tell if one is within that margin. Signs are counted likewise. A percentage is null where the mean size is within the margin. Agreement between methods doesn't show that they're right.", "quantities": [{"quantity": "the mean surface energy of its two faces, in J/m²", "methods_and_checks": ["Single points, in VASP unless another code is named, on r²SCAN+rVV10 structures that the learned potential PET-MAD searched, at 0 K with static nuclei. One-shot HSE06 is HSE06's energy and levels on r²SCAN+rVV10's orbitals, without self-consistency. It hasn't been checked against measurements. A search with twice the effort, from another seed, found a lower form, by over 0.02 J/m², in 3 of 34 films with an ending or moved ions that keep their phase. The largest gain was 0.09 J/m², or 8% of their mean surface energy. The records give the forms so found, but a film with no such start may have missed as much."], "members": [{"member": "2 layers", "note": "It has left its phase, as it was cut."}, {"member": "3 layers", "note": "A film that we count as having left this phase is 0.51 J/m² lower in r²SCAN+rVV10. Any faces with which it leaves its phase are passed over, so its faces needn't be those that it has at other thicknesses. The bare film that its change counts from is only metastable, 0.84 J/m² over one that has left the phase, in r²SCAN+rVV10.", "r²SCAN+rVV10": 2.376, "r²SCAN": 2.11, "PBEsol": 1.975, "LDA": 2.237, "one-shot HSE06": 1.946, "HSE06": 1.941}, {"member": "4 layers", "note": "A film that we count as having left this phase is 0.39 J/m² lower in r²SCAN+rVV10. Any faces with which it leaves its phase are passed over, so its faces needn't be those that it has at other thicknesses.", "r²SCAN+rVV10": 2.309, "r²SCAN": 2.046, "PBEsol": 1.921, "LDA": 2.181, "one-shot HSE06": 1.888, "HSE06": 1.883}, {"member": "6 layers", "note": "A film that we count as having left this phase is 0.17 J/m² lower in r²SCAN+rVV10. Any faces with which it leaves its phase are passed over, so its faces needn't be those that it has at other thicknesses.", "r²SCAN+rVV10": 2.338, "r²SCAN": 2.055, "PBEsol": 1.929, "LDA": 2.223, "one-shot HSE06": 1.875, "HSE06": 1.869}, {"member": "8 layers", "r²SCAN+rVV10": 2.347, "r²SCAN": 2.063, "PBEsol": 1.938, "LDA": 2.233, "one-shot HSE06": 1.887}, {"member": "12 layers", "r²SCAN+rVV10": 2.352, "r²SCAN": 2.069, "PBEsol": 1.941, "LDA": 2.24, "one-shot HSE06": 1.895}], "agreement": {"margin": 0.02, "all methods": {"on_each_member's_sign": {"agree": 5, "disagree": 0}, "on_each_pair's_order": {"agree": 1, "disagree": 0, "too_close_to_tell": 9}}, "r²SCAN against r²SCAN+rVV10": {"on_each_member's_sign": {"agree": 5, "disagree": 0}, "on_each_pair's_order": {"agree": 5, "disagree": 0, "too_close_to_tell": 5}, "mean_difference": -0.276, "mean_absolute_difference_as_percent_of_the_mean_size": 11.8, "mean_absolute_difference_in_changes_between_members_as_percent_of_their_mean_size": 39.9}, "PBEsol against r²SCAN+rVV10": {"on_each_member's_sign": {"agree": 5, "disagree": 0}, "on_each_pair's_order": {"agree": 4, "disagree": 0, "too_close_to_tell": 6}, "mean_difference": -0.404, "mean_absolute_difference_as_percent_of_the_mean_size": 17.2, "mean_absolute_difference_in_changes_between_members_as_percent_of_their_mean_size": 36.5}, "LDA against r²SCAN+rVV10": {"on_each_member's_sign": {"agree": 5, "disagree": 0}, "on_each_pair's_order": {"agree": 4, "disagree": 0, "too_close_to_tell": 6}, "mean_difference": -0.122, "mean_absolute_difference_as_percent_of_the_mean_size": 5.2, "mean_absolute_difference_in_changes_between_members_as_percent_of_their_mean_size": 45.9}, "one-shot HSE06 against r²SCAN+rVV10": {"on_each_member's_sign": {"agree": 5, "disagree": 0}, "on_each_pair's_order": {"agree": 4, "disagree": 0, "too_close_to_tell": 6}, "mean_difference": -0.446, "mean_absolute_difference_as_percent_of_the_mean_size": 19.0, "mean_absolute_difference_in_changes_between_members_as_percent_of_their_mean_size": 77.0}, "HSE06 against r²SCAN+rVV10": {"on_each_member's_sign": {"agree": 3, "disagree": 0}, "on_each_pair's_order": {"agree": 2, "disagree": 0, "too_close_to_tell": 1}, "mean_difference": -0.443, "mean_absolute_difference_as_percent_of_the_mean_size": 18.9, "mean_absolute_difference_in_changes_between_members_as_percent_of_their_mean_size": 64.2}}}, {"quantity": "the film's energy over the compound's usual crystal, in meV per cation", "methods_and_checks": ["Single points, in VASP unless another code is named, on r²SCAN+rVV10 structures that the learned potential PET-MAD searched, at 0 K with static nuclei. One-shot HSE06 is HSE06's energy and levels on r²SCAN+rVV10's orbitals, without self-consistency. It hasn't been checked against measurements. A search with twice the effort, from another seed, found a lower form, by over 0.02 J/m², in 3 of 34 films with an ending or moved ions that keep their phase. The largest gain was 0.09 J/m², or 8% of their mean surface energy. The records give the forms so found, but a film with no such start may have missed as much."], "members": [{"member": "2 layers", "note": "It has left its phase, as it was cut.", "r²SCAN+rVV10": 1324.0, "r²SCAN": 1140.3, "PBEsol": 1056.5, "LDA": 1243.6, "one-shot HSE06": 1018.9, "HSE06": 1017.8}, {"member": "3 layers", "note": "A film that we count as having left this phase is 0.51 J/m² lower in r²SCAN+rVV10. Any faces with which it leaves its phase are passed over, so its faces needn't be those that it has at other thicknesses. The bare film that its change counts from is only metastable, 0.84 J/m² over one that has left the phase, in r²SCAN+rVV10.", "r²SCAN+rVV10": 1339.9, "r²SCAN": 1211.7, "PBEsol": 1136.7, "LDA": 1267.9, "one-shot HSE06": 1132.7, "HSE06": 1130.4}, {"member": "4 layers", "note": "A film that we count as having left this phase is 0.39 J/m² lower in r²SCAN+rVV10. Any faces with which it leaves its phase are passed over, so its faces needn't be those that it has at other thicknesses.", "r²SCAN+rVV10": 988.8, "r²SCAN": 898.3, "PBEsol": 845.3, "LDA": 940.1, "one-shot HSE06": 843.5, "HSE06": 842.2}, {"member": "6 layers", "note": "A film that we count as having left this phase is 0.17 J/m² lower in r²SCAN+rVV10. Any faces with which it leaves its phase are passed over, so its faces needn't be those that it has at other thicknesses.", "r²SCAN+rVV10": 682.1, "r²SCAN": 621.6, "PBEsol": 585.7, "LDA": 654.4, "one-shot HSE06": 583.0, "HSE06": 581.8}, {"member": "8 layers", "r²SCAN+rVV10": 524.6, "r²SCAN": 483.5, "PBEsol": 456.0, "LDA": 505.0, "one-shot HSE06": 457.6}, {"member": "12 layers", "r²SCAN+rVV10": 365.4, "r²SCAN": 343.6, "PBEsol": 324.5, "LDA": 353.9, "one-shot HSE06": 330.1}], "agreement": {"margin": 3.0, "all methods": {"on_each_member's_sign": {"agree": 6, "disagree": 0}, "on_each_pair's_order": {"agree": 15, "disagree": 0}}, "r²SCAN against r²SCAN+rVV10": {"on_each_member's_sign": {"agree": 6, "disagree": 0}, "on_each_pair's_order": {"agree": 15, "disagree": 0}, "mean_difference": -87.6, "mean_absolute_difference_as_percent_of_the_mean_size": 10.1, "mean_absolute_difference_in_changes_between_members_as_percent_of_their_mean_size": 14.5}, "PBEsol against r²SCAN+rVV10": {"on_each_member's_sign": {"agree": 6, "disagree": 0}, "on_each_pair's_order": {"agree": 15, "disagree": 0}, "mean_difference": -137.0, "mean_absolute_difference_as_percent_of_the_mean_size": 15.7, "mean_absolute_difference_in_changes_between_members_as_percent_of_their_mean_size": 20.9}, "LDA against r²SCAN+rVV10": {"on_each_member's_sign": {"agree": 6, "disagree": 0}, "on_each_pair's_order": {"agree": 15, "disagree": 0}, "mean_difference": -43.3, "mean_absolute_difference_as_percent_of_the_mean_size": 5.0, "mean_absolute_difference_in_changes_between_members_as_percent_of_their_mean_size": 6.9}, "one-shot HSE06 against r²SCAN+rVV10": {"on_each_member's_sign": {"agree": 6, "disagree": 0}, "on_each_pair's_order": {"agree": 15, "disagree": 0}, "mean_difference": -143.0, "mean_absolute_difference_as_percent_of_the_mean_size": 16.4, "mean_absolute_difference_in_changes_between_members_as_percent_of_their_mean_size": 24.0}, "HSE06 against r²SCAN+rVV10": {"on_each_member's_sign": {"agree": 4, "disagree": 0}, "on_each_pair's_order": {"agree": 6, "disagree": 0}, "mean_difference": -191.0, "mean_absolute_difference_as_percent_of_the_mean_size": 17.6, "mean_absolute_difference_in_changes_between_members_as_percent_of_their_mean_size": 29.5}}}, {"quantity": "the film's gap, in eV", "methods_and_checks": ["Single points, in VASP unless another code is named, on r²SCAN+rVV10 structures that the learned potential PET-MAD searched, at 0 K with static nuclei. One-shot HSE06 is HSE06's energy and levels on r²SCAN+rVV10's orbitals, without self-consistency. The crystals' ionisation energies in HSE06, one-shot or self-consistent, against 9 from photoemission on oxides and GaN: 7% off on average (our mark is 10%), and 3 are too large in size; the changes between them are 71% off (mark 50%), and 24 of 27 go the right way. This missed our marks. A search with twice the effort, from another seed, found a lower form, by over 0.02 J/m², in 3 of 34 films with an ending or moved ions that keep their phase. The largest gain was 0.09 J/m², or 8% of their mean surface energy. The records give the forms so found, but a film with no such start may have missed as much. One-shot gaps are wider than self-consistent ones by 10% in TiO2, 32% in CeO2, and within 5% of them in our other compounds that had both."], "members": [{"member": "2 layers", "note": "It has left its phase, as it was cut.", "r²SCAN+rVV10": 4.55, "one-shot HSE06": 5.76, "HSE06": 5.64}, {"member": "3 layers", "note": "A film that we count as having left this phase is 0.51 J/m² lower in r²SCAN+rVV10. Any faces with which it leaves its phase are passed over, so its faces needn't be those that it has at other thicknesses. The bare film that its change counts from is only metastable, 0.84 J/m² over one that has left the phase, in r²SCAN+rVV10.", "r²SCAN+rVV10": 3.66, "one-shot HSE06": 4.88, "HSE06": 4.74}, {"member": "4 layers", "note": "A film that we count as having left this phase is 0.39 J/m² lower in r²SCAN+rVV10. Any faces with which it leaves its phase are passed over, so its faces needn't be those that it has at other thicknesses.", "r²SCAN+rVV10": 3.71, "one-shot HSE06": 4.92, "HSE06": 4.8}, {"member": "6 layers", "note": "A film that we count as having left this phase is 0.17 J/m² lower in r²SCAN+rVV10. Any faces with which it leaves its phase are passed over, so its faces needn't be those that it has at other thicknesses.", "r²SCAN+rVV10": 4.23, "one-shot HSE06": 5.37, "HSE06": 5.28}, {"member": "8 layers", "r²SCAN+rVV10": 4.2, "one-shot HSE06": 5.34}, {"member": "12 layers", "r²SCAN+rVV10": 3.82, "one-shot HSE06": 4.96}], "agreement": {"margin": 0.05, "all methods": {"on_each_member's_sign": {"agree": 6, "disagree": 0}, "on_each_pair's_order": {"agree": 12, "disagree": 0, "too_close_to_tell": 3}}, "one-shot HSE06 against r²SCAN+rVV10": {"on_each_member's_sign": {"agree": 6, "disagree": 0}, "on_each_pair's_order": {"agree": 12, "disagree": 0, "too_close_to_tell": 3}, "mean_difference": 1.18, "mean_absolute_difference_as_percent_of_the_mean_size": 29.2, "mean_absolute_difference_in_changes_between_members_as_percent_of_their_mean_size": 10.6}, "HSE06 against r²SCAN+rVV10": {"on_each_member's_sign": {"agree": 4, "disagree": 0}, "on_each_pair's_order": {"agree": 5, "disagree": 0, "too_close_to_tell": 1}, "mean_difference": 1.08, "mean_absolute_difference_as_percent_of_the_mean_size": 26.7, "mean_absolute_difference_in_changes_between_members_as_percent_of_their_mean_size": 4.1}}}, {"quantity": "the crystal's ionisation energy through the film's faces, as their mean, in eV", "methods_and_checks": ["Single points, in VASP unless another code is named, on r²SCAN+rVV10 structures that the learned potential PET-MAD searched, at 0 K with static nuclei. One-shot HSE06 is HSE06's energy and levels on r²SCAN+rVV10's orbitals, without self-consistency. The crystals' ionisation energies in HSE06, one-shot or self-consistent, against 9 from photoemission on oxides and GaN: 7% off on average (our mark is 10%), and 3 are too large in size; the changes between them are 71% off (mark 50%), and 24 of 27 go the right way. This missed our marks. A search with twice the effort, from another seed, found a lower form, by over 0.02 J/m², in 3 of 34 films with an ending or moved ions that keep their phase. The largest gain was 0.09 J/m², or 8% of their mean surface energy. The records give the forms so found, but a film with no such start may have missed as much. One-shot gaps are wider than self-consistent ones by 10% in TiO2, 32% in CeO2, and within 5% of them in our other compounds that had both."], "members": [{"member": "2 layers", "note": "It has left its phase, as it was cut."}, {"member": "3 layers", "note": "A film that we count as having left this phase is 0.51 J/m² lower in r²SCAN+rVV10. Any faces with which it leaves its phase are passed over, so its faces needn't be those that it has at other thicknesses. The bare film that its change counts from is only metastable, 0.84 J/m² over one that has left the phase, in r²SCAN+rVV10.", "r²SCAN+rVV10": 8.27, "one-shot HSE06": 9.02, "HSE06": 9.04}, {"member": "4 layers", "note": "A film that we count as having left this phase is 0.39 J/m² lower in r²SCAN+rVV10. Any faces with which it leaves its phase are passed over, so its faces needn't be those that it has at other thicknesses.", "r²SCAN+rVV10": 7.98, "one-shot HSE06": 8.74, "HSE06": 8.74}, {"member": "6 layers", "note": "A film that we count as having left this phase is 0.17 J/m² lower in r²SCAN+rVV10. Any faces with which it leaves its phase are passed over, so its faces needn't be those that it has at other thicknesses.", "r²SCAN+rVV10": 7.9, "one-shot HSE06": 8.65, "HSE06": 8.67}, {"member": "8 layers", "r²SCAN+rVV10": 7.84, "one-shot HSE06": 8.59}, {"member": "12 layers", "r²SCAN+rVV10": 7.76, "one-shot HSE06": 8.52}], "agreement": {"margin": 0.05, "all methods": {"on_each_member's_sign": {"agree": 5, "disagree": 0}, "on_each_pair's_order": {"agree": 10, "disagree": 0}}, "one-shot HSE06 against r²SCAN+rVV10": {"on_each_member's_sign": {"agree": 5, "disagree": 0}, "on_each_pair's_order": {"agree": 10, "disagree": 0}, "mean_difference": 0.754, "mean_absolute_difference_as_percent_of_the_mean_size": 9.5, "mean_absolute_difference_in_changes_between_members_as_percent_of_their_mean_size": 2.6}, "HSE06 against r²SCAN+rVV10": {"on_each_member's_sign": {"agree": 3, "disagree": 0}, "on_each_pair's_order": {"agree": 3, "disagree": 0}, "mean_difference": 0.767, "mean_absolute_difference_as_percent_of_the_mean_size": 9.5, "mean_absolute_difference_in_changes_between_members_as_percent_of_their_mean_size": 2.7}}}, {"quantity": "the mean surface stress, in N/m", "methods_and_checks": ["Single points, in VASP unless another code is named, on r²SCAN+rVV10 structures that the learned potential PET-MAD searched, at 0 K with static nuclei. One-shot HSE06 is HSE06's energy and levels on r²SCAN+rVV10's orbitals, without self-consistency. It hasn't been checked against measurements. A search with twice the effort, from another seed, found a lower form, by over 0.02 J/m², in 3 of 34 films with an ending or moved ions that keep their phase. The largest gain was 0.09 J/m², or 8% of their mean surface energy. The records give the forms so found, but a film with no such start may have missed as much."], "members": [{"member": "2 layers", "note": "It has left its phase, as it was cut."}, {"member": "3 layers", "note": "A film that we count as having left this phase is 0.51 J/m² lower in r²SCAN+rVV10. Any faces with which it leaves its phase are passed over, so its faces needn't be those that it has at other thicknesses. The bare film that its change counts from is only metastable, 0.84 J/m² over one that has left the phase, in r²SCAN+rVV10.", "r²SCAN+rVV10": 0.22}, {"member": "4 layers", "note": "A film that we count as having left this phase is 0.39 J/m² lower in r²SCAN+rVV10. Any faces with which it leaves its phase are passed over, so its faces needn't be those that it has at other thicknesses.", "r²SCAN+rVV10": 0.47}, {"member": "6 layers", "note": "A film that we count as having left this phase is 0.17 J/m² lower in r²SCAN+rVV10. Any faces with which it leaves its phase are passed over, so its faces needn't be those that it has at other thicknesses.", "r²SCAN+rVV10": 0.72}, {"member": "8 layers", "r²SCAN+rVV10": 0.92}, {"member": "12 layers", "r²SCAN+rVV10": 1.19}]}, {"quantity": "the vacuum's level beside the polarisation's negative face, over that beside its positive one, in eV", "methods_and_checks": ["Single points, in VASP unless another code is named, on r²SCAN+rVV10 structures that the learned potential PET-MAD searched, at 0 K with static nuclei. One-shot HSE06 is HSE06's energy and levels on r²SCAN+rVV10's orbitals, without self-consistency. It hasn't been checked against measurements. A search with twice the effort, from another seed, found a lower form, by over 0.02 J/m², in 3 of 34 films with an ending or moved ions that keep their phase. The largest gain was 0.09 J/m², or 8% of their mean surface energy. The records give the forms so found, but a film with no such start may have missed as much."], "members": [{"member": "2 layers", "note": "It has left its phase, as it was cut.", "r²SCAN+rVV10": 0.0, "r²SCAN": 0.0, "PBEsol": 0.0, "LDA": 0.0}, {"member": "3 layers", "note": "A film that we count as having left this phase is 0.51 J/m² lower in r²SCAN+rVV10. Any faces with which it leaves its phase are passed over, so its faces needn't be those that it has at other thicknesses. The bare film that its change counts from is only metastable, 0.84 J/m² over one that has left the phase, in r²SCAN+rVV10.", "r²SCAN+rVV10": -0.76, "r²SCAN": -0.77, "PBEsol": -0.71, "LDA": -0.69}, {"member": "4 layers", "note": "A film that we count as having left this phase is 0.39 J/m² lower in r²SCAN+rVV10. Any faces with which it leaves its phase are passed over, so its faces needn't be those that it has at other thicknesses.", "r²SCAN+rVV10": 0.29, "r²SCAN": 0.28, "PBEsol": 0.26, "LDA": 0.27}, {"member": "6 layers", "note": "A film that we count as having left this phase is 0.17 J/m² lower in r²SCAN+rVV10. Any faces with which it leaves its phase are passed over, so its faces needn't be those that it has at other thicknesses.", "r²SCAN+rVV10": 0.53, "r²SCAN": 0.52, "PBEsol": 0.48, "LDA": 0.49}, {"member": "8 layers", "r²SCAN+rVV10": 0.35, "r²SCAN": 0.35, "PBEsol": 0.34, "LDA": 0.35}, {"member": "12 layers", "r²SCAN+rVV10": -0.02, "r²SCAN": -0.03, "PBEsol": 0.01, "LDA": 0.04}], "agreement": {"margin": 0.05, "all methods": {"on_each_member's_sign": {"agree": 4, "disagree": 0, "too_close_to_tell": 2}, "on_each_pair's_order": {"agree": 14, "disagree": 0, "too_close_to_tell": 1}}, "r²SCAN against r²SCAN+rVV10": {"on_each_member's_sign": {"agree": 4, "disagree": 0, "too_close_to_tell": 2}, "on_each_pair's_order": {"agree": 14, "disagree": 0, "too_close_to_tell": 1}, "mean_difference": -0.00667, "mean_absolute_difference_as_percent_of_the_mean_size": 2.1, "mean_absolute_difference_in_changes_between_members_as_percent_of_their_mean_size": 1.0}, "PBEsol against r²SCAN+rVV10": {"on_each_member's_sign": {"agree": 4, "disagree": 0, "too_close_to_tell": 2}, "on_each_pair's_order": {"agree": 14, "disagree": 0, "too_close_to_tell": 1}, "mean_difference": -0.00167, "mean_absolute_difference_as_percent_of_the_mean_size": 8.7, "mean_absolute_difference_in_changes_between_members_as_percent_of_their_mean_size": 8.8}, "LDA against r²SCAN+rVV10": {"on_each_member's_sign": {"agree": 4, "disagree": 0, "too_close_to_tell": 2}, "on_each_pair's_order": {"agree": 14, "disagree": 0, "too_close_to_tell": 1}, "mean_difference": 0.0117, "mean_absolute_difference_as_percent_of_the_mean_size": 9.7, "mean_absolute_difference_in_changes_between_members_as_percent_of_their_mean_size": 10.1}}}, {"quantity": "the polar shift in the film's middle, as a percentage of the crystal's", "methods_and_checks": ["Single points, in VASP unless another code is named, on r²SCAN+rVV10 structures that the learned potential PET-MAD searched, at 0 K with static nuclei. One-shot HSE06 is HSE06's energy and levels on r²SCAN+rVV10's orbitals, without self-consistency. It hasn't been checked against measurements. A search with twice the effort, from another seed, found a lower form, by over 0.02 J/m², in 3 of 34 films with an ending or moved ions that keep their phase. The largest gain was 0.09 J/m², or 8% of their mean surface energy. The records give the forms so found, but a film with no such start may have missed as much."], "members": [{"member": "2 layers", "note": "It has left its phase, as it was cut."}, {"member": "3 layers", "note": "A film that we count as having left this phase is 0.51 J/m² lower in r²SCAN+rVV10. Any faces with which it leaves its phase are passed over, so its faces needn't be those that it has at other thicknesses. The bare film that its change counts from is only metastable, 0.84 J/m² over one that has left the phase, in r²SCAN+rVV10.", "r²SCAN+rVV10": 108.0}, {"member": "4 layers", "note": "A film that we count as having left this phase is 0.39 J/m² lower in r²SCAN+rVV10. Any faces with which it leaves its phase are passed over, so its faces needn't be those that it has at other thicknesses.", "r²SCAN+rVV10": 111.0}, {"member": "6 layers", "note": "A film that we count as having left this phase is 0.17 J/m² lower in r²SCAN+rVV10. Any faces with which it leaves its phase are passed over, so its faces needn't be those that it has at other thicknesses.", "r²SCAN+rVV10": 111.0}, {"member": "8 layers", "r²SCAN+rVV10": 110.0}, {"member": "12 layers", "r²SCAN+rVV10": 109.0}]}]}